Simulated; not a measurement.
{"formula": "La2Al", "space_group": "P-62m", "property": "Bader charges", "method": {"name": "r²SCAN, with Bader's analysis of the density", "program": "our DFT code", "known_error": "In our tests on over 100 crystals, our DFT code's and VASP's mean charges of an element differed by 0.01 e in the median, and by about 0.3 e at most, in perchlorates, where our DFT code's match a calculation with all the electrons."}, "notes": ["Sites are numbered by element in the order of the structure's list, and are given only where an element's atoms differ by 0.05 e or more.", "A Bader charge is not an oxidation state: in a salt it's usually smaller, and in an alloy it also counts how the atoms share the space.", "Our own script averages the atoms' charges, and gives any maximum of the density on a bond between two like atoms of a non-metal or metalloid to those atoms.", "Electrons between the atoms, as in an electride, count as an atom's unless the density has a maximum there."], "caution": "The crystal's structure or ground state is in some doubt; see the notes after the results.", "values": {"mean_charges_e": {"La": 0.86, "Al": -1.71}, "charges_of_unlike_sites_e": {"La1": 0.99, "La2": 0.72, "Al1": -1.79, "Al2": -1.67}, "mean_basin_volumes_Å3": {"La": 29.9, "Al": 36.9}}, "structure": {"cell": {"a": 8.424, "c": 4.723}, "sites": [["La", "3f", 0.4116, 0, 0], ["La", "3g", 0.739, 0, 0.5], ["Al", "1a", 0, 0, 0], ["Al", "2d", "1/3", "2/3", 0.5]], "relaxed_in": "r²SCAN", "starting_structure": "a calculated one from the Alexandria database"}, "ground_state": {"method": "r²SCAN", "program": "our DFT code", "energy_above_hull_meV_per_atom": 48, "magnetic_order": "ferromagnetic", "kind_of_order_is_decided_in_this_method": false}, "notes_on_the_results": {"notes": ["The remaining notes are on the crystal's structure and ground state.", "Another structure of this formula, one built by analogy with a form of Pr₂Al, in space group Pnma, lies 31 meV per atom below the crystal.", "The magnetic order is undecided, since the lowest states are too close to rank with confidence. DFT often gives a metal weak moments that the real one lacks, so this one's may not be real."]}, "run_times": {"this_property": ["Our DFT code, r²SCAN single point with Bader charges, 2 runs (9 atoms, 396 k-points, spin-polarised): 2.9 to 3.4 min each on 4 vCPUs (Intel Xeon)."]}}